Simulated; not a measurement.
{"formula": "VAlGe", "space_group": "P3_212", "property": "magnetic moments under pressure", "method": {"name": "r²SCAN, from cells of slightly less and more volume with the shape and atoms relaxed, at 0 K", "program": "dft", "known_error": "In our tests of r²SCAN on three strongly magnetic metals, the net moment's fall with pressure was within 12% of the measured one in two of them, but three times too small in YFe₂, and in 29 crystals whose d ln m/d ln V was 1 or more, another meta-GGA found no magnetic order in half, and typically differed by a factor of two in the rest."}, "notes": ["r²SCAN can give V, Cr or Mn moments that are too large, or that the real metal lacks, and may then make it far too soft. In one test, on ten metals in which a third or more of the atoms were of those elements and had at least 1 μB, three bulk moduli were 24 to 43% below the measured ones, and the rest within 18%.", "The remaining notes are on the crystal's structure and ground state.", "r²SCAN can give a metal moments that are too large, or that the real one lacks, and can choose the wrong order."], "caution": "The crystal's structure or ground state is in some doubt; see the notes after the results.", "values": {"log_moment_slope_with_log_volume": 5.33, "hydrostatic_bulk_modulus_GPa": 118}, "structure": {"cell": {"a": 4.778, "c": 6.628}, "sites": [["V", "3a", 0.1553, 0.8447, "2/3"], ["Al", "3a", 0.4939, 0.5061, "2/3"], ["Ge", "3a", 0.8301, 0.1699, "2/3"]], "relaxed_in": "r²SCAN", "starting_structure": "a calculated one, made by putting other elements into a structure from the Materials Project or the Crystallography Open Database and relaxing it with the learned potential PET-OMat"}, "ground_state": {"method": "r²SCAN", "program": "dft", "energy_above_hull_meV_per_atom": 68, "magnetic_order": "antiferromagnetic"}, "notes_on_the_results": {"notes": ["With 2% less and more volume (steps of 0.02 in ln V), and the shape and atoms relaxed, in the same magnetic order, the pressure changes by +2.49 and −2.25 GPa, which is a bulk modulus of 118 GPa. Each 1% of volume changes a by 0.36% and c by 0.28%.", "The integral of the spin density's size, which is 0.47 μB per atom, changes by −11.05% when squeezed and by +10.29% when stretched, so d ln m/d ln V is 5.33.", "The remaining notes are on the crystal's structure and ground state.", "Another structure of this formula, one built by analogy with a form of MnAlGe, in space group P4/nmm, lies 46 meV per atom below the crystal.", "In its magnetic order, a distortion shifts atoms by up to 0.01 Å, which is averaged out in the structure that is given."]}, "run_times": {"this_property": ["r²SCAN relaxation in a fixed cell, 7 runs (18 atoms, 324 k-points, spin-polarised): from 64 s (2 steps) to 3.8 min (5 steps) on 16 vCPUs (Intel Xeon), summing to 18 min."]}}